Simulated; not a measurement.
{"formula": "Ca3Al2P4", "space_group": "C2/c", "property": "elastic stiffness", "method": {"name": "r²SCAN, from the stresses under strains of about 1% with the atoms relaxed, at 0 K", "program": "dft", "known_error": "In our tests of r²SCAN on semiconductors and insulators without moments, the bulk modulus was typically 6% from the measured one (167 crystals), and the shear modulus 4%, mostly too high (57)."}, "notes": ["The constants are the independent ones, in Voigt's notation, with x along a and y in the plane of a and b.", "The first three moduli are a polycrystal's, as Hill's means of Reuss's and Voigt's bounds, and they give the sound speeds and the Debye temperature. The hydrostatic bulk modulus is a single crystal's, in the limit of zero pressure. The minimum conductivity is Cahill's estimate of what vibrations alone would carry in the same solid fully disordered, at high temperature, and isn't the crystal's.", "An elastically stable crystal can still have unstable vibrations.", "The remaining notes are on the crystal's structure and ground state.", "The gap in r²SCAN is typically 20 to 30% too narrow, by our tests."], "structure": {"cell": {"a": 12.631, "b": 9.821, "c": 6.46, "beta": 90.39}, "sites": [["Ca", "4e", 0, 0.0986, 0.25], ["Ca", "8f", 0.1206, 0.3708, 0.972], ["Al", "8f", 0.2037, 0.124, 0.5892], ["P", "8f", 0.1136, 0.3281, 0.4765], ["P", "8f", 0.1558, 0.0859, 0.9359]], "relaxed_in": "r²SCAN", "starting_structure": "a calculated one from the Materials Project"}, "values": {"bulk_modulus_GPa": 62.3, "shear_modulus_GPa": 39.5, "young_modulus_GPa": 97.8, "poisson_ratio": 0.24, "elastically_stable": true, "elastic_constants_GPa": {"C11": 120, "C12": 31.5, "C13": 38.9, "C22": 146, "C23": 34.1, "C33": 95.2, "C44": 34.8, "C55": 39.2, "C66": 43.7, "C15": 0.1, "C25": -2.5, "C35": -11.6, "C46": -6.5}, "density_g_per_cm3": 2.47, "hydrostatic_bulk_modulus_GPa": 61.3, "bulk_modulus_bounds_GPa": [61.3, 63.3], "shear_modulus_bounds_GPa": [38.3, 40.6], "universal_anisotropy_index": 0.34, "bulk_over_shear_modulus": 1.58, "young_moduli_along_x_y_z_GPa": [101, 131, 75.2], "linear_compressibilities_along_x_y_z_per_TPa": [4.88, 4.13, 7.33], "longitudinal_sound_speed_km_per_s": 6.82, "transverse_sound_speed_km_per_s": 4.0, "mean_sound_speed_km_per_s": 4.43, "debye_temperature_K": 469, "minimum_lattice_thermal_conductivity_W_per_m_K": 1.0}, "measured": ["Measured: density 2.474 g/cm³ (monoclinic, 200 K, calculated from X-ray cell)."], "ground_state": {"method": "r²SCAN", "program": "dft", "energy_above_hull_meV_per_atom": 0, "magnetic_order": "none"}, "run_times": {"this_property": ["r²SCAN relaxation in a fixed cell for the elastic constants, 9 runs (18 atoms, 50 k-points): from 7 s (3 steps) to 15 s (4 steps) on 16 vCPUs (AMD EPYC), summing to 1.9 min."]}}